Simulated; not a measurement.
{"formula": "CaPd6Al4", "space_group": "P-6m2", "property": "plasma frequency and Fermi velocity", "method": {"name": "r²SCAN", "program": "The DFT code and BoltzTraP2 26.3.1", "known_error": "In our tests on 28 metals, its plasma frequencies missed the measured ones by 13% in the median and were mostly too high, most of all in the magnets Fe and FeSn, at 1.7 and 2.6 times the measured."}, "notes": ["BoltzTraP2 interpolated the bands from 108 irreducible k-points. The sums over the Fermi surface are at 300 K, without spin–orbit coupling. The plasma frequency is Drude's, unscreened. All electrons are taken to have one mean free path λ, which isn't calculated. Correlations that make electrons heavier are left out."], "values": {"plasma_frequency_eV": 3.99, "rms_fermi_velocity_1e5_m_per_s": 5.94, "resistivity_times_mean_free_path_1e-16_ohm_m2": 19.9, "lowest_plasma_frequency_eV": 3.93, "highest_plasma_frequency_eV": 4.02, "resistivity_times_mean_free_path_along_best_axis_1e-16_ohm_m2": 18.0, "resistivity_times_mean_free_path_along_worst_axis_1e-16_ohm_m2": 21.0}, "structure": {"cell": {"a": 7.27, "c": 3.885}, "sites": [["Ca", "1a", 0, 0, 0], ["Pd", "3j", 0.5322, 0.4678, 0], ["Pd", "3k", 0.1988, 0.8012, 0.5], ["Al", "1c", "1/3", "2/3", 0], ["Al", "3k", 0.7977, 0.2023, 0.5]], "relaxed_in": "r²SCAN", "starting_structure": "a calculated one from the Alexandria database"}, "ground_state": {"method": "r²SCAN", "program": "dft", "energy_above_hull_meV_per_atom": 15, "magnetic_order": "none"}, "notes_on_the_results": {"notes": ["The plasma frequency is 4.02 eV in the ab plane and 3.93 along c, with a root mean square of 3.99. On their own k-mesh, these sums have 0.28 states per eV and atom at the Fermi level.", "The resistivity times λ is 21.0 × 10⁻¹⁶ Ω m² in the ab plane and 18.0 along c, with a harmonic mean of 19.9."]}, "run_times": {"this_property": ["r²SCAN single point with band energies (11 atoms, 360 k-points, bands at 56 k-points): 27 s on 4 vCPUs (AMD EPYC).", "r²SCAN single point with band energies, 2 runs (11 atoms, 360 k-points): 14 s (bands at 108 k-points) and 19 s (bands at 320 k-points) on 16 vCPUs (AMD EPYC).", "BoltzTraP2, band interpolation and Boltzmann transport, 2 runs (11 atoms, 5 bands): 10 s (56 irreducible k-points) and 10 s (108 irreducible k-points) on 4 vCPUs (AMD EPYC).", "Together these used 12 vCPU-minutes."]}}